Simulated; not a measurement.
{"formula": "ScTiAg", "space_group": "Cmcm", "property": "relaxed structure and formation energy", "method": {"name": "r²SCAN", "program": "dft", "known_error": "On alloys and other crystals with few anions or none in our tests, it missed measured formation enthalpies by 0.05 eV per atom and volumes by 1.5% on average. Its competing phases and elements may have used any of our builds. Put on one zero, their energies agreed within 0.13 meV per atom in nine of ten, but about one magnetic run in fifty ended in another state."}, "notes": ["A learned potential took the relaxation's first steps, and DFT finished it. No distortion of lower symmetry was looked for, except any that an order of spins or orbitals brings, so the crystal may be unstable against one.", "The hull is built from a list of measured and predicted phases of these elements, in the same method. Most of those were relaxed by a learned potential and then loosely by DFT, which in a few left the potential's cell as it was.", "In our tests the cohesive energies of 22 transition metals missed by 0.4 eV per atom on average, and a compound carries its elements' errors in proportion.", "The states at the Fermi level are averaged over about 0.1 eV.", "The formation energy is relative to hcp Sc (ferromagnetic in r²SCAN, unlike the real metal; the moments lower that metal by about 40 meV per Sc atom), ω-Ti (lower in r²SCAN than its usual form) and fcc Ag.", "Our list of phases has no other structure of this formula, so none was compared."], "values": {"formation_energy_eV_per_atom": -0.072, "energy_above_hull_meV_per_atom": 105, "cohesive_energy_eV_per_atom": 3.93, "band_gap_eV": 0.0, "states_at_fermi_level_per_eV_per_atom": 0.8, "unenhanced_sommerfeld_coefficient_mJ_per_K2_per_mol_of_atoms": 1.89, "density_g_per_cm3": 5.85, "volume_Å3_per_atom": 18.98, "magnetic_order": "none", "dimensions_of_bonding": 3, "is_polar": false, "nearest_neighbours_Å": {"Sc–Ag": 2.9, "Ti–Ti": 2.93}, "neighbours": {"Sc": "6 Ag (4 at 2.90 and 2 at 3.00 Å), 4 Ti (2 at 3.05 and 2 at 3.06 Å) and 2 Sc at 3.12 Å [anticuboctahedron]", "Ti": "6 Ti (4 at 2.93 and 2 at 3.12 Å), 2 Ag at 2.95 Å and 4 Sc (2 at 3.05 and 2 at 3.06 Å) [anticuboctahedron]", "Ag": "6 Sc (4 at 2.90 and 2 at 3.00 Å), 2 Ti at 2.95 Å and 4 Ag (2 at 3.09 and 2 at 3.12 Å) [anticuboctahedron]"}, "lowest_mixture_of_other_formulas": [{"formula": "ScAg", "space_group": "Pm-3m", "share_of_atoms": 0.667, "formation_energy_eV_per_atom": -0.266, "structure_is_from": "the Materials Project"}, {"formula": "Ti", "share_of_atoms": 0.333}], "energy_above_that_mixture_meV_per_atom": 105}, "structure": {"cell": {"a": 3.121, "b": 15.381, "c": 4.744}, "sites": [["Sc", "4c", 0, 0.102, 0.25], ["Ti", "4c", 0, 0.7732, 0.25], ["Ag", "4c", 0, 0.4358, 0.25]], "relaxed_in": "r²SCAN", "before_relaxation": {"source": "a calculated one from the Alexandria database", "space_group": "Cmcm", "cell": {"a": 3.118, "b": 15.481, "c": 4.767}, "sites": [["Sc", "4c", 0, 0.104, 0.25], ["Ti", "4c", 0, 0.7726, 0.25], ["Ag", "4c", 0, 0.4364, 0.25]]}}, "notes_on_the_results": {"notes": ["No state is clearly lower than this one, of those found from nine collinear starts."]}, "run_times": {"relaxation_and_ground_state": ["The learned potential PET-MAD, first guess at the structure, which DFT may not use (6 atoms): 18 s on 4 vCPUs (AMD EPYC).", "r²SCAN single point, 13 runs: from 12 s (6 atoms, 288 k-points, light settings) to 58 s (6 atoms, 288 k-points, spin-polarised, light settings) on 4 vCPUs (Intel Xeon), summing to 7.0 min.", "r²SCAN single point, 5 runs (12 atoms, spin-polarised): from 17 s (144 k-points, light settings) to 52 s (480 k-points) on 16 vCPUs, summing to 2.7 min.", "r²SCAN relaxation (6 atoms, 336 k-points, 7 steps): 36 s on 4 vCPUs (Intel Xeon).", "r²SCAN single point with band energies (6 atoms, 400 k-points, bands at 319 k-points): 7 s on 16 vCPUs (Intel Xeon).", "Together these used 77 vCPU-minutes."]}}